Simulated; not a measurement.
{"material": "Pt₃Sn(111) on LiNbO₃(11−20) (lithium niobate structure)", "family": "metal films on oxides and halides", "design": {"metal": "Pt3Sn(111)", "substrate": "LiNbO3(11-20)"}, "interface": "Pt₃Sn(111) on LiNbO₃(11−20) (lithium niobate structure)", "metal_structure": "L1₂", "model": "A clean film on a clean face, at 0 K. It is strained to a common cell with at least six of its atoms to a layer, and never to a smaller one or a multiple of that, even where the two lattices match, so it usually meets the face at many different sites. The work of adhesion is the work to part them, or twice the metal's surface energy if that is less. The contact angle follows from it by the Young–Dupré equation.", "method": "r²SCAN+rVV10 with PAW at 450 eV, in the DFT code. The learned potential PET-MAD searched for the face's reconstruction and the film's placing, and DFT relaxed the lowest that it found, with the ceramic's lower half held and the film's outer layers rigid. There is no dipole correction. Each material's crystal and surface energy, and an insulator's band edges, were calculated once beforehand, and aren't among this design's timed runs.", "check_against_measurements": {"summary": "The work of adhesion was compared with published wetting, mostly read at second hand (Harding 1970, Ogino 1973, Li 1992, Gladkikh 2015, and others). Nearly all is of liquid drops, whose works were divided by 0.78, the median ratio of the liquids' measured tensions to the calculated surface energies. On 46 pairs, changes were 0.73 J/m² off, against 0.84 for predicting none, but changes of substrate alone were no better than predicting none, and Fe, Co and Ni on silica came out about 1 J/m² too low. So the least change is supported only for a change of metal. A single contact angle, fitted to all pairs, does better, at 0.60. Pairs that reacted in the laboratory were left out, though some are allowed here, such as Ti on MgO. The angle was not scored, and the height and the barrier are unchecked. Three pairs that were found later, on Y₂O₃ and BaTiO₃, were missed by 0.4 to 0.6 J/m², and leave those figures nearly as they are. Only 16 of the listed crystals were compared, so the rest are unchecked, as are films of Sb, Bi and compounds.", "properties": {"work of adhesion": {"bar": "missed, with an error in a change of 0.73 J/m² where at most 0.45 was allowed, and 73% of signs right where 80% were needed", "least_change_taken_as_resolved": "0.8 J/m²"}}, "failed": {"a work of adhesion's change between two substrates": "an error in a change of 0.68 J/m², against a bar of 0.45 and 0.60 for predicting no change"}}, "warnings": ["There is no Hubbard U, and no spin unless the metal is a magnet, so electrons that pass to the oxide's cations are poorly described.", "The film is perfectly ordered, and none of its elements is let gather at a face. Its contact angle is only formal."], "work_of_adhesion_J_per_m2": 0.99, "work_to_part_J_per_m2": 0.99, "work_to_part_before_sides_relax_J_per_m2": 1.37, "work_to_part_by_PET_MAD_J_per_m2": 0.5, "contact_angle_degrees": 115, "metal_surface_energy_J_per_m2": 1.71, "ceramic_surface_energy_mean_of_both_faces_J_per_m2": 1.41, "first_layer_above_highest_ceramic_atom_angstrom": 2.06, "first_layer_to_nearest_ceramic_atom": {"Pt–O": {"least_angstrom": 2.11, "mean_angstrom": 2.98}, "Pt–Li": {"least_angstrom": 2.83, "mean_angstrom": 3.38}, "Pt–Nb": {"least_angstrom": 3.1, "mean_angstrom": 3.55}, "Sn–O": {"least_angstrom": 2.14, "mean_angstrom": 2.18}, "Sn–Li": {"least_angstrom": 3.26, "mean_angstrom": 3.36}, "Sn–Nb": {"least_angstrom": 3.39, "mean_angstrom": 3.44}}, "in_the_top_angstrom_of_a_cell_of_the_bare_face": "3 O, 2 Li and 2 Nb", "area_angstrom2": 81.8, "film_principal_strains": [0.0415, -0.0602], "angle_as_laid_between_film_shortest_in_plane_bond_and_face_shortest_repeat_degrees": 0.0, "k_mesh": [5, 2, 1], "electron_barrier_with_HSE06_edges_eV": 1.09, "ceramic_HSE06_gap_on_its_mesh_eV": 5.07, "barrier_range_over_the_middle_atoms_eV": 0.52, "barrier_definition": "The bulk's HSE06 conduction edge, lined up on the electrostatic potential at the slab's middle atoms, less the slab's r²SCAN+rVV10 Fermi level. The range is the span of those atoms' line-ups. That span is between single sites of a thin, relaxed slab, and isn't the mean's error. In 173 test designs the innermost atoms alone moved the mean by at most about 0.25 eV.", "bulk_HSE06_and_r2SCAN_edges_seconds_on_16_CPUs": 8, "crystals": ["LiNbO₃ is indexed in R3c, with a = 5.114 Å, c = 13.845 Å, as DFT relaxed it. It started from the Crystallography Open Database's entry 2101175, which PET-MAD relaxed first.", "Pt₃Sn is indexed in Pm-3m, with a = 4.010 Å, as DFT relaxed it. It started from the Crystallography Open Database's entry 1523555, which PET-MAD relaxed first."], "structure_relaxed_by_PET_MAD": {"cell_angstrom": [[0.515, 5.455, 0.0], [-14.99, 0.0, 0.0], [0.0, 0.0, 29.585]], "elements": ["O", "O", "O", "O", "O", "O", "Li", "Li", "Li", "Li", "Nb", "Nb", "Nb", "Nb", "O", "O", "O", "O", "O", "O", "O", "O", "O", "O", "O", "O", "Li", "Li", "Li", "Li", "Nb", "Nb", "Nb", "Nb", "O", "O", "O", "O", "O", "O", "O", "O", "O", "O", "O", "O", "Li", "Li", "Li", "Li", "Nb", "Nb", "Nb", "Nb", "O", "O", "O", "O", "O", "O", "O", "O", "O", "O", "O", "O", "Li", "Li", "Li", "Li", "Nb", "Nb", "Nb", "Nb", "O", "O", "O", "O", "O", "O", "Pt", "Pt", "Pt", "Pt", "Pt", "Pt", "Pt", "Pt", "Pt", "Sn", "Sn", "Sn", "Pt", "Pt", "Pt", "Pt", "Pt", "Pt", "Pt", "Pt", "Pt", "Sn", "Sn", "Sn", "Pt", "Pt", "Pt", "Pt", "Pt", "Pt", "Pt", "Pt", "Pt", "Sn", "Sn", "Sn", "Pt", "Pt", "Pt", "Pt", "Pt", "Pt", "Pt", "Pt", "Pt", "Sn", "Sn", "Sn"], "positions_angstrom": [[-4.633, 1.416, 5.5], [-12.128, 1.416, 5.5], [-1.121, 5.094, 5.59], [-8.616, 5.094, 5.59], [-6.816, 3.083, 5.725], [-14.311, 3.083, 5.725], [-7.357, 0.466, 6.167], [-14.852, 0.466, 6.167], [-3.502, 0.106, 6.216], [-10.997, 0.106, 6.216], [-1.088, 3.549, 6.498], [-8.583, 3.549, 6.498], [-5.017, 2.871, 6.416], [-12.512, 2.871, 6.416], [-3.074, 3.46, 6.51], [-10.569, 3.46, 6.51], [-5.31, 4.953, 7.259], [-12.805, 4.953, 7.259], [-0.881, 1.581, 7.388], [-8.376, 1.581, 7.388], [-0.586, 4.25, 8.132], [-8.082, 4.25, 8.132], [-5.418, 2.232, 8.112], [-12.914, 2.232, 8.112], [-3.365, 0.577, 8.302], [-10.86, 0.577, 8.302], [-3.597, 2.664, 9.195], [-11.092, 2.664, 9.195], [-7.146, 2.773, 9.07], [-14.641, 2.773, 9.07], [-5.379, 0.254, 8.887], [-12.874, 0.254, 8.887], [-1.577, 0.672, 8.903], [-9.072, 0.672, 8.903], [-7.087, 0.601, 9.646], [-14.582, 0.601, 9.646], [-1.732, 2.273, 9.888], [-9.227, 2.273, 9.888], [-4.318, 4.294, 9.973], [-11.813, 4.294, 9.973], [-4.602, 1.565, 10.586], [-12.113, 1.572, 10.602], [-1.506, 5.005, 10.659], [-8.984, 5.0, 10.671], [-6.83, 3.322, 10.948], [-14.321, 3.363, 10.926], [-7.386, 0.084, 11.452], [-14.832, 0.049, 11.418], [-3.328, 5.432, 11.438], [-10.827, 5.445, 11.473], [-1.31, 3.38, 11.562], [-8.811, 3.377, 11.597], [-5.088, 3.018, 11.627], [-12.587, 3.029, 11.64], [-3.084, 3.31, 12.202], [-10.603, 3.326, 12.209], [-5.207, 5.004, 12.428], [-12.72, 5.03, 12.461], [-0.794, 1.479, 12.393], [-8.34, 1.5, 12.464], [-0.62, 4.226, 13.205], [-8.142, 4.234, 13.23], [-5.451, 2.277, 13.311], [-13.041, 2.274, 13.296], [-3.328, 0.618, 13.513], [-10.872, 0.691, 13.565], [-3.401, 2.774, 14.094], [-10.83, 2.752, 14.11], [-7.244, 2.967, 14.46], [-14.693, 3.019, 14.461], [-5.252, 0.266, 14.08], [-12.813, 0.306, 14.131], [-1.459, 0.628, 13.879], [-9.012, 0.636, 13.975], [-7.051, 0.496, 14.757], [-14.622, 0.438, 14.824], [-1.658, 2.242, 14.874], [-9.109, 2.221, 14.98], [-4.251, 4.214, 14.982], [-11.741, 4.178, 14.874], [-8.878, 7.841, 17.05], [-19.094, 4.032, 17.078], [-13.896, 5.739, 17.038], [-11.386, 6.797, 16.945], [-21.214, 8.666, 17.236], [-16.52, 5.11, 17.085], [-9.064, 5.137, 16.988], [-18.974, 6.788, 17.019], [-13.767, 8.492, 17.263], [-11.652, 4.059, 17.024], [-21.507, 5.934, 17.016], [-16.359, 7.814, 16.974], [-10.586, 5.462, 19.44], [-20.395, 7.274, 19.497], [-15.79, 3.728, 19.502], [-13.178, 4.539, 19.437], [-7.994, 6.389, 19.439], [-17.817, 8.188, 19.43], [-10.292, 8.193, 19.425], [-20.638, 4.561, 19.466], [-15.46, 6.46, 19.408], [-12.837, 7.201, 19.397], [-8.284, 3.682, 19.382], [-18.069, 5.468, 19.358], [-11.915, 8.57, 21.77], [-22.252, 4.934, 21.77], [-17.084, 6.752, 21.77], [-9.846, 4.025, 21.77], [-19.668, 5.843, 21.77], [-14.499, 7.661, 21.77], [-12.173, 5.843, 21.77], [-21.994, 7.662, 21.77], [-17.341, 4.025, 21.77], [-9.588, 6.752, 21.77], [-19.41, 8.571, 21.77], [-14.757, 4.934, 21.77], [-8.641, 7.964, 24.085], [-18.978, 4.328, 24.085], [-13.81, 6.146, 24.085], [-11.226, 7.055, 24.085], [-21.047, 8.874, 24.085], [-16.394, 5.237, 24.085], [-8.899, 5.237, 24.085], [-18.72, 7.055, 24.085], [-13.552, 8.874, 24.085], [-11.483, 4.328, 24.085], [-21.305, 6.146, 24.085], [-16.136, 7.964, 24.085]]}, "structure_relaxed_by_DFT": {"cell_angstrom": [[0.515, 5.455, 0.0], [-14.99, 0.0, 0.0], [0.0, 0.0, 29.585]], "elements": ["O", "O", "O", "O", "O", "O", "Li", "Li", "Li", "Li", "Nb", "Nb", "Nb", "Nb", "O", "O", "O", "O", "O", "O", "O", "O", "O", "O", "O", "O", "Li", "Li", "Li", "Li", "Nb", "Nb", "Nb", "Nb", "O", "O", "O", "O", "O", "O", "O", "O", "O", "O", "O", "O", "Li", "Li", "Li", "Li", "Nb", "Nb", "Nb", "Nb", "O", "O", "O", "O", "O", "O", "O", "O", "O", "O", "O", "O", "Li", "Li", "Li", "Li", "Nb", "Nb", "Nb", "Nb", "O", "O", "O", "O", "O", "O", "Pt", "Pt", "Pt", "Pt", "Pt", "Pt", "Pt", "Pt", "Pt", "Sn", "Sn", "Sn", "Pt", "Pt", "Pt", "Pt", "Pt", "Pt", "Pt", "Pt", "Pt", "Sn", "Sn", "Sn", "Pt", "Pt", "Pt", "Pt", "Pt", "Pt", "Pt", "Pt", "Pt", "Sn", "Sn", "Sn", "Pt", "Pt", "Pt", "Pt", "Pt", "Pt", "Pt", "Pt", "Pt", "Sn", "Sn", "Sn"], "positions_angstrom": [[-4.633, 1.416, 5.5], [-12.128, 1.416, 5.5], [-1.121, 5.094, 5.59], [-8.616, 5.094, 5.59], [-6.816, 3.083, 5.725], [-14.311, 3.083, 5.725], [-7.357, 0.466, 6.167], [-14.852, 0.466, 6.167], [-3.502, 0.106, 6.216], [-10.997, 0.106, 6.216], [-1.088, 3.549, 6.498], [-8.583, 3.549, 6.498], [-5.017, 2.871, 6.416], [-12.512, 2.871, 6.416], [-3.074, 3.46, 6.51], [-10.569, 3.46, 6.51], [-5.31, 4.953, 7.259], [-12.805, 4.953, 7.259], [-0.881, 1.581, 7.388], [-8.376, 1.581, 7.388], [-0.586, 4.25, 8.132], [-8.082, 4.25, 8.132], [-5.418, 2.232, 8.112], [-12.914, 2.232, 8.112], [-3.365, 0.577, 8.302], [-10.86, 0.577, 8.302], [-3.597, 2.664, 9.195], [-11.092, 2.664, 9.195], [-7.146, 2.773, 9.07], [-14.641, 2.773, 9.07], [-5.379, 0.254, 8.887], [-12.874, 0.254, 8.887], [-1.577, 0.672, 8.903], [-9.072, 0.672, 8.903], [-7.087, 0.601, 9.646], [-14.582, 0.601, 9.646], [-1.732, 2.273, 9.888], [-9.227, 2.273, 9.888], [-4.318, 4.294, 9.973], [-11.813, 4.294, 9.973], [-4.607, 1.568, 10.56], [-12.112, 1.577, 10.571], [-1.494, 4.999, 10.628], [-8.97, 4.996, 10.647], [-6.835, 3.317, 10.925], [-14.318, 3.353, 10.899], [-7.38, 0.108, 11.474], [-14.86, 0.06, 11.438], [-3.317, 5.468, 11.459], [-10.804, 5.482, 11.495], [-1.312, 3.38, 11.587], [-8.808, 3.369, 11.613], [-5.1, 3.028, 11.62], [-12.595, 3.043, 11.618], [-3.092, 3.309, 12.19], [-10.607, 3.317, 12.19], [-5.202, 4.997, 12.42], [-12.718, 5.031, 12.419], [-0.819, 1.491, 12.383], [-8.356, 1.514, 12.461], [-0.603, 4.25, 13.158], [-8.127, 4.224, 13.211], [-5.459, 2.26, 13.271], [-13.032, 2.27, 13.268], [-3.345, 0.603, 13.529], [-10.876, 0.65, 13.531], [-3.462, 2.732, 14.085], [-10.893, 2.713, 14.096], [-7.231, 2.904, 14.414], [-14.63, 3.054, 14.408], [-5.242, 0.236, 14.099], [-12.82, 0.304, 14.105], [-1.462, 0.669, 13.917], [-9.021, 0.63, 13.988], [-7.05, 0.558, 14.728], [-14.632, 0.444, 14.782], [-1.659, 2.311, 14.8], [-9.172, 2.231, 14.935], [-4.345, 4.146, 14.958], [-11.805, 4.164, 14.822], [-8.892, 7.812, 17.025], [-19.124, 3.99, 17.064], [-13.954, 5.796, 17.081], [-11.408, 6.78, 16.896], [-21.24, 8.688, 17.19], [-16.564, 5.165, 17.043], [-9.075, 5.115, 16.92], [-18.976, 6.764, 16.956], [-13.729, 8.54, 17.212], [-11.656, 4.056, 16.962], [-21.525, 5.961, 16.992], [-16.326, 7.862, 16.928], [-10.57, 5.452, 19.38], [-20.379, 7.301, 19.444], [-15.792, 3.751, 19.426], [-13.162, 4.536, 19.423], [-7.995, 6.433, 19.405], [-17.812, 8.208, 19.389], [-10.303, 8.182, 19.39], [-20.64, 4.593, 19.42], [-15.464, 6.483, 19.39], [-12.847, 7.218, 19.374], [-8.293, 3.714, 19.353], [-18.078, 5.493, 19.328], [-11.914, 8.594, 21.729], [-22.25, 4.958, 21.729], [-17.082, 6.776, 21.729], [-9.845, 4.049, 21.729], [-19.666, 5.867, 21.729], [-14.498, 7.685, 21.729], [-12.171, 5.867, 21.729], [-21.993, 7.685, 21.729], [-17.34, 4.049, 21.729], [-9.587, 6.776, 21.729], [-19.409, 8.594, 21.729], [-14.755, 4.958, 21.729], [-8.64, 7.988, 24.044], [-18.977, 4.352, 24.044], [-13.808, 6.17, 24.044], [-11.224, 7.079, 24.044], [-21.046, 8.898, 24.044], [-16.392, 5.261, 24.044], [-8.897, 5.261, 24.044], [-18.719, 7.079, 24.044], [-13.551, 8.897, 24.044], [-11.482, 4.352, 24.044], [-21.303, 6.17, 24.044], [-16.135, 7.988, 24.044]]}, "run_times": ["search of a film's placings with PET-MAD (128 atoms): 126 s on 16 vCPUs (Intel Xeon).", "r²SCAN+rVV10 relaxation of a slab, 5 runs (48 to 128 atoms): 63 to 435 s each on 16 vCPUs (AMD EPYC).", "r²SCAN+rVV10 levels of a slab (128 atoms): 129 s on 16 vCPUs (AMD EPYC)."]}